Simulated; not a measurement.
{"fragment": "SiF3CH3", "formula": "SiCH3F3", "face": "tetragonal MoSi₂(110)", "about": "Part of a network of reactions for the thermal atomic layer deposition of MoSi2 on itself. The slab was cut from the crystal at rev-vdW-DF2's lattice (a = 3.215, c = 7.867 Å), and is 6.8 Å thick, with its lowest 50% of atoms held and Mo and Si outermost. In rev-vdW-DF2 its surface energy is 8% above that of the lowest face that was tried, (112), at chemical potentials midway between those of the film's equilibria with its two neighbouring solids. In rev-vdW-DF2's tests of this slab with Cl, CO and an adatom, a finer k-mesh than the energies' moved an energy of adsorption by up to 0.005 eV (0.2%), a wider cell (where the site was the same) by 0.007 eV (0.3%), and more held layers by 0.04 eV (2.1%), where the percentages are of those energies' mean size. The film is taken to be this form of the crystal, though it may grow in another, or be amorphous.", "method": "Plane-wave PAW DFT. rev-vdW-DF2 made the structures and vibrations, from starts that learned potentials proposed, and r²SCAN+rVV10, optB88-vdW and RPBE are single points on those structures. optB88-vdW is close kin to rev-vdW-DF2, so their agreement shows little, and RPBE has no dispersion, so it binds large fragments too weakly. A star marks what is adsorbed. Each fragment is alone in its cell on a clean face, where a film that grows is crowded and rough. Energies are electronic, with no zero-point energy unless they say so. The slab is Mo28Si56, with its lowest 42 atoms held, in a cell of 1.25 nm² by 25 Å, with a dipole correction. Its k-mesh is 2×2 shifted for structures and 3×3 for energies, which are extrapolated from a Gaussian smearing of 0.2 eV. Each energy had a search for lower electronic states. rev-vdW-DF2's also tested for a magnet, and the other methods have spin only where it found one. Free molecules and solids were relaxed in rev-vdW-DF2 too, in cells and meshes of their own, and each method has one cutoff for them and the slab. Atoms count as bonded within 1.22 times the sum of their covalent radii plus 0.1 Å, and hollows of different stacking aren't told apart. Wavenumbers are with the slab held still, so by the reduced mass the stretch of a bond to one of its atoms is too low, by up to about half where that atom is much the lighter.", "search": "The learned potential PET-MAD relaxed 112 starts, which were made by bringing the free molecule down onto the face, so a form that lies behind a barrier isn't among them. It then tried 96 changes to the lowest. Another learned potential relaxed 144 more starts. DFT relaxed 5 of the proposed structures.", "known_errors": ["Against 9 binding energies of H, O and small molecules on Ru, Rh and Ir, derived from measurements, the mean absolute error was 0.33 eV (29% of the mean size) in rev-vdW-DF2, 0.49 (43%) in r²SCAN+rVV10, 0.33 (29%) in optB88-vdW and 0.29 (25%) in RPBE. In rev-vdW-DF2, all of them were too strong. RPBE's error is mostly that of NH₃ and two alkanes, which it binds too weakly or not at all. In rev-vdW-DF2, 7 differences between them of over 0.2 eV (0.61 on average) were 25% off, and 100% had the right sign. So rev-vdW-DF2 missed our pass mark (0.2 eV and 25%, with differences under 50% off and 85% right in sign). Trends between faces are barely tested. No measured case had a halogen, a precursor or a large ligand, or was on Mo or a compound.", "A random 75 early fragments were searched again, about three times as hard and from another seed. In rev-vdW-DF2 that found a state over 0.1 eV lower (3% of a mean formation energy) in 6 of them, by at most 0.8 eV. The larger ones among them had had about 50 to 65 starts on PET-MAD, where later ones have 112."], "adsorption_energy_eV": {"reaction": "SiF3CH3(g) → SiF3CH3*", "rev-vdW-DF2": -0.4, "r²SCAN+rVV10": -0.5, "optB88-vdW": -0.49, "RPBE": 0.16, "range": "0.66 eV, 170% of their mean size (0.10 eV without RPBE)", "signs": "differ, but only by RPBE's"}, "formation_energy_eV": {"reaction": "CH4(g) + SiH4(g) + 3 HF(g) → SiF3CH3* + 4 H2(g)", "rev-vdW-DF2": -4.26, "r²SCAN+rVV10": -4.62, "optB88-vdW": -4.51, "RPBE": -3.22, "range": "1.40 eV, 34% of their mean size (0.36 eV without RPBE)", "signs": "agree"}, "desorption": {"about": "Whole, by detailed balance with an ideal gas, assuming that every collision sticks with no barrier, on 15 sites a nm². It may react sooner. The adsorbate's atoms vibrate harmonically on a rigid slab, with imaginary modes and those under 50 cm⁻¹ raised to that, which understates the entropy of what is loosely bound.", "°C": [200, 300, 400], "rev-vdW-DF2_zero_point_change_on_adsorbing_eV": 0.01, "free_energy_of_adsorption_at_10_Pa_eV": {"rev-vdW-DF2": [0.76, 0.99, 1.21], "r²SCAN+rVV10": [0.66, 0.89, 1.11], "optB88-vdW": [0.68, 0.9, 1.13]}, "log10_rate_constant_per_s": {"rev-vdW-DF2": [12.0, 12.6, 12.9], "r²SCAN+rVV10": [10.9, 11.7, 12.2], "optB88-vdW": [11.1, 11.8, 12.3], "range": [1.1, 0.9, 0.7]}, "unbound_at_this_structure_or_too_weakly_bound_for_a_rate_in": ["RPBE"]}, "in_rev-vdW-DF2": {"bonded": "F to 1 Mo", "bonds_to_the_slab_Å": {"F6–Mo(s)": [2.54]}, "own_bonds_Å": {"C1–H2": 1.1, "C1–H3": 1.1, "C1–H4": 1.1, "C1–Si5": 1.83, "Si5–F6": 1.62, "Si5–F7": 1.59, "Si5–F8": 1.59}, "bader_charge_e": -0.06, "bader_charges_e": {"C1": -0.79, "H2": 0.04, "H3": 0.05, "H4": 0.04, "Si5": 3.16, "F6": -0.88, "F7": -0.85, "F8": -0.84}, "work_function_eV": {"clean": 4.45, "with_it": 4.17}, "d_band_centre_of_the_bonded_atoms_when_clean_eV": -0.11, "largest_move_of_a_slab_atom_Å": 0.03, "wavenumbers_cm-1": "20i 24 38 53 66 83 136 212 216 300 319 360 665 763 772 842 901 944 1260 1396 1399 2949 3023 3034", "structure_Å": "C1 0.00 0.00 3.81; H2 0.14 0.70 2.97; H3 0.08 0.56 4.75; H4 0.81 -0.75 3.78; Si5 -1.63 -0.82 3.69; F6 -1.71 -1.86 2.46; F7 -2.83 0.21 3.49; F8 -1.97 -1.69 4.98; Mo(s) -1.71 -1.80 -0.08"}, "run_times": ["a search for a fragment's poses with the learned potential PET-MAD (92 atoms): 1,230 s on 16 vCPUs (Intel Xeon).", "relaxations with a learned potential, and not DFT (92 atoms): 19 s on one shared H100.", "rev-vdW-DF2 relaxation of a slab, 6 runs (84 to 92 atoms): 23 to 604 s each on 16 vCPUs (AMD EPYC, Intel Xeon).", "rev-vdW-DF2 single point on a slab, with a search for lower electronic states, 3 runs (84 to 92 atoms): 23 to 385 s each on 16 vCPUs (AMD EPYC).", "r²SCAN+rVV10 single point on a slab, with a search for lower electronic states, 2 runs (84 to 92 atoms): 89 to 129 s each on 16 vCPUs (AMD EPYC).", "optB88-vdW single point on a slab, with a search for lower electronic states, 2 runs (84 to 92 atoms): 34 to 57 s each on 16 vCPUs (AMD EPYC, Intel Xeon).", "RPBE single point on a slab, with a search for lower electronic states, 2 runs (84 to 92 atoms): 37 to 165 s each on 16 vCPUs (AMD EPYC, Intel Xeon).", "rev-vdW-DF2 force constants of an adsorbate by finite differences in the DFT code, 2 runs (92 atoms): 432 to 787 s each on 16 vCPUs (AMD EPYC, Intel Xeon)."]}